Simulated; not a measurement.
{"step": "Al(N(CH3)2)3* + TiBr4* → Al(N(CH3)2)3Br* + TiBr3*", "face": "γ-TiAl(110)", "about": "Part of a network of reactions for the thermal atomic layer deposition of TiAl on itself. The slab was cut from the crystal at rev-vdW-DF2's lattice (a = 2.808, c = 4.064 Å), and is 8.4 Å thick, with its lowest 57% of atoms held and Al outermost. Its indices are those of the usual four-atom cell, whose a is √2 times that one. In rev-vdW-DF2 it had the lowest surface energy, by only 1 to 3%, of 8 endings of 5 low-index faces that aren't polar, each in its smallest cell, at chemical potentials midway between those of the film's equilibria with its two neighbouring solids. In rev-vdW-DF2's tests of this slab with Cl, CO and an adatom, a finer k-mesh than the energies' moved an energy of adsorption by up to 0.02 eV (1.3%), a wider cell (where the site was the same) by 0.02 eV (1.4%), and more held layers by 0.09 eV (6.0%), where the percentages are of those energies' mean size. The film is taken to be this form of the crystal, though it may grow in another, or be amorphous. The clean slab has no moment in rev-vdW-DF2, but r²SCAN+rVV10 has a magnetic state that is 5 meV an atom lower, which isn't used.", "method": "Plane-wave PAW DFT in our DFT code. rev-vdW-DF2 made the structures and vibrations, from starts that learned potentials proposed, and r²SCAN+rVV10, optB88-vdW and RPBE are single points on those structures. optB88-vdW is close kin to rev-vdW-DF2, so their agreement shows little, and RPBE has no dispersion, so it binds large fragments too weakly. A star marks what is adsorbed. Each fragment is alone in its cell on a clean face, where a film that grows is crowded and rough. Energies are electronic, with no zero-point energy unless they say so. The slab is Al64Ti48, with its lowest 64 atoms held, in a cell of 1.83 nm² by 27.5 Å, with a dipole correction. Its k-mesh is 2×2 shifted for structures and 2×2 shifted for energies, which are extrapolated from a Gaussian smearing of 0.2 eV. Each energy had a search for lower electronic states. rev-vdW-DF2's also tested for a magnet, and the other methods have spin only where it found one. Wavenumbers are with the slab held still, so by the reduced mass the stretch of a bond to one of its atoms is too low, by up to about half where that atom is much the lighter. Reactants and products are each at their lowest found, and apart, from runs that aren't among those timed here. For a metal complex that any cycle doses, a whole silane, H2, O2, O3 and N2O, that is only among the forms in which it lands from the gas. Atoms count as bonded within 1.22 times the sum of their covalent radii plus 0.1 Å, and hollows of different stacking aren't told apart.", "search": "The learned potential PET-MAD began 18 scans and 40 guesses with the bonds half made, and refined the lowest, which it also tried at 24 other places. Another learned potential climbed from 32 copies of the lowest tops. DFT tried 1 of the lowest paths, and a lower one may exist. Moves between sites and conformers are taken to be faster than the step. One calculator jumped between all these structures, which is the likely cause of any warning on its trajectory's energy.", "known_errors": ["Against 15 barriers of small molecules on Ru, Rh, Ir and NiAl, derived from measurements (three are those of functionals that match molecular beams, one of them RPBE), the mean absolute error was 0.41 eV (46% of the mean size) in rev-vdW-DF2, 0.50 (55%) in r²SCAN+rVV10, 0.35 (39%) in optB88-vdW and 0.16 (18%) in RPBE. On average rev-vdW-DF2 put the 7 from the gas 0.56 eV (77%) too low, the 5 splittings on the surface 0.29 eV (31%) too low and the 3 recombinations 0.28 eV (22%) too high. In rev-vdW-DF2, 29 differences between them of over 0.2 eV (0.87 on average) were 58% off, and 86% had the right sign. So rev-vdW-DF2 missed our pass mark (0.2 eV and 25%, with differences under 50% off and 85% right in sign). RPBE met it. Trends between faces are barely tested. No measured case had a halogen, a precursor or a large ligand, or was on Mo or a silicide.", "In all 26 whole reactions that were checked against tabulated enthalpies (of metal halides, carbonyls and RuO₄), all four methods put the way from the gaseous precursor to the film too far uphill, by a mean 1.6 to 1.9 eV a molecule (47% to 57% of the mean size). Their spread doesn't show this error, and how it's shared among the steps is unknown.", "A random 162 steps were searched again on PET-MAD alone, about three times as hard and from another seed. In rev-vdW-DF2 its top was over 0.1 eV lower (about 14% of a typical barrier) in 24, and that much higher in 11. Only 10 of the lower ones were converged saddles that lead to the products, and those were at most 0.5 eV lower.", "As a test of the program alone, VASP made r²SCAN+rVV10 single points on the same structures for 1099 steps of smaller fragments without spin. Its barriers differed from our DFT code's by a mean 0.004 eV (0.6% of their mean size), and by at most 0.03."], "outcome": "The top is a saddle that was converged on DFT's forces, with a negative curvature along its mode. DFT relaxations from its two sides gave the structures before and after it. Those could stop at 0.05 eV/Å, so either may be a shelf and no true minimum.", "top_above_the_reactants_eV": {"rev-vdW-DF2": 0.95, "r²SCAN+rVV10": 1.03, "optB88-vdW": 0.86, "RPBE": 0.97, "range": "0.17 eV, 18% of their mean size (0.17 eV without RPBE)"}, "reaction_energy_eV": {"rev-vdW-DF2": 0.27, "r²SCAN+rVV10": 0.32, "optB88-vdW": 0.2, "RPBE": 0.28, "range": "0.12 eV, 45% of their mean size (0.12 eV without RPBE)", "signs": "agree"}, "rates": {"about": "By transition-state theory, at kT/h over the highest in free energy of the top and the two sides, with no tunnelling, diffusion or count of equivalent paths. Where two fragments meet, a constant is per site, and is to be multiplied by both coverages. The adsorbate's atoms vibrate harmonically on a rigid slab, with imaginary modes and those under 50 cm⁻¹ raised to that, which understates the entropy of what is loosely bound.", "°C": [200, 300, 400], "forward": {"rev-vdW-DF2_zero_point_change_to_the_top_eV": 0.01, "rev-vdW-DF2_prefactor_over_the_top_at_300_°C_per_s": "9.7e+12", "log10_rate_constant_per_s": {"rev-vdW-DF2": [2.7, 4.5, 5.8], "r²SCAN+rVV10": [1.8, 3.8, 5.2], "optB88-vdW": [3.7, 5.3, 6.5], "RPBE": [2.5, 4.3, 5.6], "range": [1.9, 1.5, 1.3], "range_without_RPBE": [1.9, 1.5, 1.3]}}, "backward": {"rev-vdW-DF2_zero_point_change_to_the_top_eV": -0.05, "rev-vdW-DF2_prefactor_over_the_top_at_300_°C_per_s": "1.7e+13", "log10_rate_constant_per_s": {"rev-vdW-DF2": [6.5, 7.7, 8.6], "r²SCAN+rVV10": [6.1, 7.4, 8.3], "optB88-vdW": [6.6, 7.8, 8.7], "RPBE": [6.3, 7.6, 8.5], "range": [0.5, 0.4, 0.4], "range_without_RPBE": [0.5, 0.4, 0.4]}}}, "in_rev-vdW-DF2": {"apart": {"Al(N(CH3)2)3*": "Al to 4 Al and 1 Ti; N to 1 Al (×2)", "TiBr4*": "Ti to 4 Al and 1 Ti; Br to 1 Al (×4)", "Al(N(CH3)2)3Br*": "Al to 1 Al; N to 1 Al (×3)", "TiBr3*": "Ti to 4 Al and 1 Ti; Br to 1 Al (×3)"}, "along_the_path": {"before": {"eV_against_the_top_on_the_structures_mesh": -0.44, "parting_Ti29–Br32_Å": 2.51, "forming_Al1–Br32_Å": 3.79, "bonded": "Al to 2 Al; N to 1 Al (×2); Ti to 4 Al and 1 Ti; Br to 1 Al (×4)"}, "top": {"eV_against_the_top_on_the_structures_mesh": 0.0, "parting_Ti29–Br32_Å": 2.92, "forming_Al1–Br32_Å": 3.02, "bonded": "Al to 1 Al; N to 1 Al (×2); Ti to 4 Al and 1 Ti; Br to 1 Al (×4)"}, "after": {"eV_against_the_top_on_the_structures_mesh": -0.57, "parting_Ti29–Br32_Å": 4.43, "forming_Al1–Br32_Å": 2.37, "bonded": "N to 1 Al (×2); Ti to 4 Al and 1 Ti; Br to 1 Al (×3)"}}, "at_the_top": {"bonds_to_the_slab_Å": {"Al1–Al(s)": [3.14], "N15–Al(s)": [2.1], "N24–Al(s)": [2.06], "Ti29–Ti(s)": [2.75], "Ti29–Al(s)": [2.94, 2.96, 2.98, 2.98], "Br30–Al(s)": [2.6], "Br31–Al(s)": [2.56], "Br32–Al(s)": [2.56], "Br33–Al(s)": [2.53]}, "own_bonds_Å": {"Al1–N6": 1.8, "C2–N6": 1.46, "N6–C7": 1.46, "Al1–N15": 1.91, "C11–N15": 1.49, "N15–C16": 1.49, "Al1–N24": 1.93, "C20–N24": 1.5, "N24–C25": 1.49, "Ti29–Br30": 2.56, "Ti29–Br31": 2.6, "Al1–Br32": 3.02, "Ti29–Br32": 2.92, "Ti29–Br33": 2.63}, "bader_charge_e": -2.07, "bader_charges_e": {"Al1": 2.3, "C2": 0.34, "N6": -1.39, "C7": 0.35, "C11": 0.27, "N15": -1.52, "C16": 0.27, "C20": 0.26, "N24": -1.51, "C25": 0.27, "Ti29": 1.12, "Br30": -0.69, "Br31": -0.71, "Br32": -0.77, "Br33": -0.72}, "work_function_eV": {"clean": 4.27, "with_it": 3.87}, "d_band_centre_of_the_bonded_atoms_when_clean_eV": 1.13, "moment_of_the_cell_μB": 0.11, "largest_move_of_a_slab_atom_Å": 0.26, "wavenumbers_cm-1": "71i 36 45 54 60 64 67 80 87 93 96 98 102 110 111 117 125 126 136 146 164 181 187 193 204 208 213 215 222 231 246 252 253 267 280 312 336 346 373 397 435 464 530 588 638 863 871 970 993 1001 1051 1064 1066 1074 1078 1082 1122 1129 1134 1138 1194 1195 1252 1376 1382 1395 1403 1405 1408 1412 1420 1422 1424 1431 1436 1437 1447 1448 1453 1455 1470 2850 2867 2870 2883 2893 2902 2904 2909 2956 2963 2964 2966 3000 3013 3014 3024 3038 3040", "structure_Å": "Al1 0.00 0.00 2.87; C2 -1.67 -0.72 5.11; H3 -2.45 -0.65 4.34; H4 -2.00 -0.12 5.98; H5 -1.64 -1.78 5.43; N6 -0.38 -0.27 4.62; C7 0.64 -0.51 5.63; H8 0.78 -1.59 5.85; H9 1.61 -0.09 5.33; H10 0.35 -0.01 6.58; C11 2.42 -1.40 2.77; H12 2.40 -1.52 3.87; H13 3.48 -1.46 2.45; H14 1.88 -2.25 2.31; N15 1.83 -0.11 2.34; C16 2.71 0.98 2.85; H17 3.74 0.81 2.49; H18 2.71 1.03 3.95; H19 2.39 1.95 2.44; C20 -0.29 2.81 2.92; H21 -0.90 3.69 2.67; H22 -0.25 2.69 4.01; H23 0.72 2.99 2.53; N24 -0.89 1.60 2.27; C25 -2.31 1.56 2.70; H26 -2.82 0.69 2.26; H27 -2.38 1.53 3.80; H28 -2.84 2.47 2.35; Ti29 -0.70 -5.59 1.60; Br30 -3.06 -5.73 2.58; Br31 1.67 -5.20 2.61; Br32 -0.95 -2.85 2.59; Br33 -0.41 -8.01 2.59; Al(s) 1.71 0.02 0.24; Al(s) -0.66 1.70 0.23; Ti(s) -0.70 -5.60 -1.14; Al(s) -3.09 -6.50 0.10; Al(s) -0.60 -3.06 0.07; Al(s) -0.85 -8.16 0.10; Al(s) 1.68 -4.75 0.09"}}, "notes": ["Whatever has over nine atoms other than H is in a wider cell than the rest. Each energy is taken against its own cell's clean slab."], "doubts": ["Some of these results are doubtful; see the notes after them."], "notes_on_the_results": {"doubts": ["TiBr3* has a moment, but r²SCAN+rVV10 would make the whole slab a magnet. So that method ran without spin, and its energy includes rev-vdW-DF2's change with spin, of -0.00 eV.", "TiBr3* has a moment in RPBE that differs from rev-vdW-DF2's by over 2 μB, so that energy may include the slab's own magnetism.", "The top has a moment, but r²SCAN+rVV10 would make the whole slab a magnet. So that method ran without spin, and its energy includes rev-vdW-DF2's change with spin, of 0.00 eV.", "The top has a moment in RPBE that differs from rev-vdW-DF2's by over 2 μB, so that energy may include the slab's own magnetism.", "The top had the program's warning on its electronic state: unconfirmed state."]}, "run_times": ["a search for a fragment's poses with the learned potential PET-MAD (140 atoms): 1,381 s on 16 vCPUs (AMD EPYC).", "a search for a step's saddles with the learned potential PET-MAD (145 atoms): 4,255 s on 16 vCPUs (AMD EPYC).", "rev-vdW-DF2 search for a saddle and its ends in our DFT code, with the learned potential PET-MAD choosing the steps (145 atoms): 20,672 s on 16 vCPUs (Intel Xeon).", "rev-vdW-DF2 relaxation of a slab in our DFT code (112 atoms): 58 s on 16 vCPUs (AMD EPYC).", "rev-vdW-DF2 single point on a slab in our DFT code, with a search for lower electronic states, 4 runs (112 to 145 atoms): 32 to 2,021 s each on 16 vCPUs (AMD EPYC, Intel Xeon).", "r²SCAN+rVV10 single point on a slab in our DFT code, with a search for lower electronic states, 2 runs (112 to 145 atoms): 96 to 293 s each on 16 vCPUs (AMD EPYC).", "optB88-vdW single point on a slab in our DFT code, with a search for lower electronic states, 2 runs (112 to 145 atoms): 53 to 1,113 s each on 16 vCPUs (AMD EPYC, Intel Xeon).", "RPBE single point on a slab in our DFT code, with a search for lower electronic states, 2 runs (112 to 145 atoms): 35 to 1,127 s each on 16 vCPUs (AMD EPYC, Intel Xeon).", "searches for saddles and their ends with a learned potential, and not DFT (145 atoms): 34 s on one shared H100.", "rev-vdW-DF2 force constants of an adsorbate by finite differences in our DFT code, 6 runs (145 atoms): 1,776 to 3,597 s each on 16 vCPUs (AMD EPYC, Intel Xeon)."]}